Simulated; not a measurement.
{"material": "Mo₀.₇₅W₀.₂₅Te₂ on HfSe₂", "family": "stacked monolayers of transition-metal dichalcogenides", "design": {"first": "HfSe2", "second": "Mo0.75W0.25Te2"}, "what": "The band offsets of one monolayer on another. The barrier for an electron is the second sheet's conduction edge less the first's, and for a hole the first's valence edge less the second's. Where a sheet's two faces are of different elements, the one named last faces the other sheet. A polar sheet's free structure may be given either way up. No sheet's stability was tested. Structures are Cartesian, in Å.", "method": "Each free sheet is relaxed in r²SCAN+rVV10 within its structure type, after a rough relaxation in PBEsol. Its band edges against the vacuum are HSE06's, with r²SCAN's shift by spin–orbit coupling. A slightly strained common cell, relaxed in r²SCAN+rVV10, adds the dipole that joining makes. It stands for a twisted or incommensurate stack, on which the spacing and binding depend. The sheets' mixing of states and screening of each other are left out, as are excitons, and an alloy is one ordered cell. All is in VASP, without spin polarisation.", "check_against_measurements": {"summary": "Five measured barriers for electrons, all between dichalcogenides of Mo, W or Pt, were missed by 0.07 eV on average, and the difference between two that share a sheet by 0.13 eV, against 0.29 for predicting no change. Three are differences of excitons' energies that neglect their binding, so are probably too small (Baranowski 2017, Catanzaro 2023, Zhao 2024), one is converted from a valence offset (Li 2021, with Goryca 2019's gaps), and the only one from tunnelling spectra was missed by 0.26 eV (Zhang 2025). No polar sheet, no sheet of Zr, Hf or Pd, and no gap or binding energy was checked.", "properties": {"barrier for electrons": {"bar": "missed, with only five measured junctions and four independent changes, where it asks for six of each (their error in a change was 0.13 eV, against 0.29 for predicting none)", "least_change_taken_as_resolved": "0.3 eV"}}, "failed": {"barrier for holes": "an error in a change of 1.12 eV, against a bar of 0.35 and 1.07 for predicting no change, mostly through three doubtful measurements among nine"}}, "warnings": ["The telluride alloy is in its prismatic form. Grown crystals with over about 8% of W are distorted semimetals instead (Rhodes et al., arXiv:1610.02480)."], "first": {"name": "HfSe2", "formula": "HfSe2", "structure_type": "octahedra, like CdI₂", "edges_against_the_facing_vacuum_eV": {"r2SCAN": {"valence": -5.887, "conduction": -4.928}, "HSE06": {"valence": -6.115, "conduction": -4.794}, "HSE06_with_spin_orbit_shift": {"valence": -5.924, "conduction": -4.792}}, "edges_in_this_cell's_zone": ["Γ", "M"], "gap_eV": 1.132, "least_direct_gap_eV": 2.052, "vacuum_rise_from_far_to_facing_side_eV": -0.0, "before_relaxing": {"symbols": ["Se", "Hf", "Se"], "cell": [[3.861, 0.0, 0.0], [-1.9305, 3.343724, 0.0], [0.0, 0.0, 17.046895]], "positions": [[-0.0, 2.229149, 7.0], [0.0, 0.0, 8.523448], [1.9305, 1.114575, 10.046895]]}, "relaxed": {"symbols": ["Se", "Hf", "Se"], "cell": [[3.752469, 0.0, 0.0], [-1.876235, 3.249734, 0.0], [0.0, 0.0, 17.114778]], "positions": [[-0.0, 2.166489, 7.0], [-0.0, 0.0, 8.557389], [1.876235, 1.083245, 10.114778]]}}, "second": {"name": "Mo0.75W0.25Te2", "formula": "Mo3WTe8", "structure_type": "trigonal prisms, with the metals ordered in a 2×2 cell", "edges_against_the_facing_vacuum_eV": {"r2SCAN": {"valence": -4.986, "conduction": -3.826}, "HSE06": {"valence": -5.167, "conduction": -3.675}, "HSE06_with_spin_orbit_shift": {"valence": -5.002, "conduction": -3.675}}, "edges_in_this_cell's_zone": ["K", "K"], "gap_eV": 1.328, "least_direct_gap_eV": 1.328, "vacuum_rise_from_far_to_facing_side_eV": 0.0, "before_relaxing": {"symbols": ["Te", "Mo", "Te", "Te", "Mo", "Te", "Te", "Mo", "Te", "Te", "W", "Te"], "cell": [[7.1788, 0.0, 0.0], [-3.5894, 6.217023, 0.0], [0.0, 0.0, 17.58497]], "positions": [[0.0, 2.072341, 7.0], [0.0, 0.0, 8.792485], [0.0, 2.072341, 10.58497], [-1.7947, 5.180853, 7.0], [-1.7947, 3.108512, 8.792485], [-1.7947, 5.180853, 10.58497], [3.5894, 2.072341, 7.0], [3.5894, 0.0, 8.792485], [3.5894, 2.072341, 10.58497], [1.7947, 5.180853, 7.0], [1.7947, 3.108512, 8.792485], [1.7947, 5.180853, 10.58497]]}, "relaxed": {"symbols": ["Te", "Mo", "Te", "Te", "Mo", "Te", "Te", "Mo", "Te", "Te", "W", "Te"], "cell": [[7.085791, 0.0, 0.0], [-3.542896, 6.136475, 0.0], [0.0, 0.0, 17.594649]], "positions": [[-0.000804, 2.045028, 7.001864], [-3.540286, 6.134969, 8.797324], [-0.000804, 2.045028, 10.592785], [-1.771448, 5.113729, 7.0], [-1.771448, 3.071251, 8.797324], [-1.771448, 5.113729, 10.594649], [3.543699, 2.045028, 7.001864], [-0.00261, 6.134969, 8.797324], [3.543699, 2.045028, 10.592785], [1.771448, 5.114657, 7.001864], [1.771448, 3.068238, 8.797324], [1.771448, 5.114657, 10.592785]]}}, "alignment": "type II, with electrons in HfSe₂ and holes in Mo₀.₇₅W₀.₂₅Te₂, 0.34 eV apart", "barriers_from_first_into_second_eV": {"electron": 0.992, "hole": -0.797}, "stack": {"principal_strains": [[0.024, 0.024], [-0.0224, -0.0224]], "spacing_A": 3.676, "rigid_binding_meV_per_A2": 15.48, "rise_of_second_sheet_by_the_dipole_eV": -0.125, "before_relaxing": {"symbols": ["Se", "Hf", "Se", "Se", "Hf", "Se", "Se", "Hf", "Se", "Se", "Hf", "Se", "Se", "Hf", "Se", "Se", "Hf", "Se", "Se", "Hf", "Se", "Se", "Hf", "Se", "Se", "Hf", "Se", "Se", "Hf", "Se", "Se", "Hf", "Se", "Se", "Hf", "Se", "Se", "Hf", "Se", "Te", "Mo", "Te", "Te", "Mo", "Te", "Te", "Mo", "Te", "Te", "W", "Te", "Te", "Mo", "Te", "Te", "Mo", "Te", "Te", "Mo", "Te", "Te", "W", "Te", "Te", "Mo", "Te", "Te", "Mo", "Te", "Te", "Mo", "Te", "Te", "W", "Te", "Te", "Mo", "Te", "Te", "Mo", "Te", "Te", "Mo", "Te", "Te", "W", "Te"], "cell": [[13.85437, 0.0, 0.0], [-6.927185, 11.998235, 0.0], [0.0, 0.0, 24.138427]], "positions": [[-1.598582, 9.537058, 7.0], [-3.197163, 11.075294, 8.557389], [-3.730023, 8.921764, 10.114778], [2.131441, 8.614117, 7.0], [0.53286, 10.152352, 8.557389], [-1e-06, 7.998822, 10.114778], [5.861463, 7.691176, 7.0], [4.262882, 9.229411, 8.557389], [3.730022, 7.075881, 10.114778], [9.591486, 6.768235, 7.0], [7.992905, 8.30647, 8.557389], [7.460045, 6.15294, 10.114778], [-0.532861, 5.845294, 7.0], [-2.131442, 7.383529, 8.557389], [-2.664302, 5.229999, 10.114778], [3.197161, 4.922353, 7.0], [1.598581, 6.460588, 8.557389], [1.06572, 4.307058, 10.114778], [6.927184, 3.999412, 7.0], [5.328603, 5.537647, 8.557389], [4.795743, 3.384117, 10.114778], [10.657207, 3.07647, 7.0], [9.058626, 4.614706, 8.557389], [8.525766, 2.461176, 10.114778], [0.53286, 2.153529, 7.0], [-1.065721, 3.691765, 8.557389], [12.255788, 1.538234, 10.114778], [4.262882, 1.230588, 7.0], [2.664302, 2.768823, 8.557389], [2.131441, 0.615293, 10.114778], [7.992905, 0.307647, 7.0], [6.394324, 1.845882, 8.557389], [-1.065722, 11.690587, 10.114778], [4.795742, 11.382941, 7.0], [10.124347, 0.922941, 8.557389], [2.664301, 10.767646, 10.114778], [-5.328605, 10.459999, 7.0], [0.0, 0.0, 8.557389], [6.394324, 9.844705, 10.114778], [-1.421796, 5.170172, 17.136563], [3.771041, 6.167644, 15.341103], [-1.421796, 5.170172, 13.545642], [2.041796, 5.169264, 17.138427], [0.312551, 6.167644, 15.341103], [2.041796, 5.169264, 13.543778], [10.699992, 2.169252, 17.136563], [2.041797, 3.172504, 15.341103], [10.699992, 2.169252, 13.545642], [0.310785, 2.169252, 17.136563], [-1.421796, 3.169558, 15.341103], [0.310785, 2.169252, 13.545642], [5.505389, 5.170172, 17.136563], [10.698226, 6.167644, 15.341103], [5.505389, 5.170172, 13.545642], [8.968981, 5.169264, 17.138427], [7.239736, 6.167644, 15.341103], [8.968981, 5.169264, 13.543778], [3.772807, 2.169252, 17.136563], [8.968981, 3.172504, 15.341103], [3.772807, 2.169252, 13.545642], [7.23797, 2.169252, 17.136563], [5.505389, 3.169558, 15.341103], [7.23797, 2.169252, 13.545642], [-4.885389, 11.169289, 17.136563], [0.307449, 12.166761, 15.341103], [-4.885389, 11.169289, 13.545642], [-1.421797, 11.168382, 17.138427], [-3.151042, 12.166762, 15.341103], [-1.421797, 11.168382, 13.543778], [7.236399, 8.168369, 17.136563], [-1.421796, 9.171621, 15.341103], [7.236399, 8.168369, 13.545642], [-3.152808, 8.168369, 17.136563], [-4.885389, 9.168675, 15.341103], [-3.152808, 8.168369, 13.545642], [2.041796, 11.169289, 17.136563], [7.234633, 12.166761, 15.341103], [2.041796, 11.169289, 13.545642], [5.505388, 11.168382, 17.138427], [3.776143, 12.166762, 15.341103], [5.505388, 11.168382, 13.543778], [0.309214, 8.168369, 17.136563], [5.505389, 9.171621, 15.341103], [0.309214, 8.168369, 13.545642], [3.774377, 8.168369, 17.136563], [2.041796, 9.168675, 15.341103], [3.774377, 8.168369, 13.545642]]}, "relaxed": {"symbols": ["Se", "Hf", "Se", "Se", "Hf", "Se", "Se", "Hf", "Se", "Se", "Hf", "Se", "Se", "Hf", "Se", "Se", "Hf", "Se", "Se", "Hf", "Se", "Se", "Hf", "Se", "Se", "Hf", "Se", "Se", "Hf", "Se", "Se", "Hf", "Se", "Se", "Hf", "Se", "Se", "Hf", "Se", "Te", "Mo", "Te", "Te", "Mo", "Te", "Te", "Mo", "Te", "Te", "W", "Te", "Te", "Mo", "Te", "Te", "Mo", "Te", "Te", "Mo", "Te", "Te", "W", "Te", "Te", "Mo", "Te", "Te", "Mo", "Te", "Te", "Mo", "Te", "Te", "W", "Te", "Te", "Mo", "Te", "Te", "Mo", "Te", "Te", "Mo", "Te", "Te", "W", "Te"], "cell": [[13.85437, 0.0, 0.0], [-6.927185, 11.998235, 0.0], [0.0, 0.0, 24.373871]], "positions": [[-1.59978, 9.537459, 7.001121], [-3.198462, 11.075684, 8.518295], [-3.733104, 8.92717, 10.034339], [2.132089, 8.613782, 7.001118], [0.532713, 10.15304, 8.516185], [-0.003508, 7.997361, 10.027666], [5.861545, 7.690554, 7.0], [4.26472, 9.23022, 8.518407], [3.728685, 7.070165, 10.036417], [9.589939, 6.76862, 7.00007], [7.992885, 8.306032, 8.519272], [7.458384, 6.153337, 10.043647], [-0.533347, 5.843577, 7.000944], [-2.131512, 7.381801, 8.517326], [-2.668229, 5.231514, 10.038399], [3.196762, 4.920624, 7.000145], [1.599939, 6.460114, 8.517724], [1.061869, 4.305022, 10.039362], [6.927767, 3.999836, 7.000782], [5.329121, 5.537852, 8.519272], [4.798294, 3.384436, 10.042162], [10.657821, 3.076412, 7.000143], [9.058454, 4.61439, 8.519306], [8.530825, 2.462657, 10.039932], [0.531758, 2.153291, 7.000876], [-1.065426, 3.690693, 8.520126], [12.257328, 1.536652, 10.043448], [4.2629, 1.231938, 7.00009], [2.664015, 2.768901, 8.520233], [2.131739, 0.61927, 10.041598], [7.99509, 0.308743, 7.000273], [6.393406, 1.846887, 8.518534], [-1.061734, 11.694605, 10.029808], [4.797885, 11.382488, 7.000835], [10.124641, 0.924096, 8.519247], [2.669054, 10.76379, 10.031322], [-5.328536, 10.46205, 7.000898], [8.5e-05, 0.000389, 8.521351], [6.395321, 9.843615, 10.042031], [-1.42152, 5.17081, 17.369277], [3.773247, 6.169473, 15.541978], [-1.416112, 5.172583, 13.714639], [2.043351, 5.168846, 17.371585], [0.314917, 6.166786, 15.545153], [2.046837, 5.173584, 13.711941], [10.698041, 2.168629, 17.368869], [2.042189, 3.173032, 15.539753], [10.694581, 2.169452, 13.709611], [0.312515, 2.168297, 17.367122], [-1.423458, 3.168189, 15.538815], [0.313766, 2.168659, 13.708208], [5.506026, 5.172084, 17.368242], [-3.155356, 6.164469, 15.542674], [5.505827, 5.174174, 13.708692], [8.96899, 5.169035, 17.370877], [7.240474, 6.167265, 15.539758], [8.970407, 5.167328, 13.707209], [3.770443, 2.168461, 17.36914], [8.967533, 3.1725, 15.540649], [3.769131, 2.165641, 13.710336], [7.238976, 2.169692, 17.369014], [5.501326, 3.170227, 15.539887], [7.233954, 2.167192, 13.713922], [-4.886146, 11.170743, 17.368538], [7.232011, 0.169861, 15.546274], [-4.885311, 11.165921, 13.712007], [-1.422404, 11.168964, 17.373871], [3.773906, 0.168182, 15.543037], [-1.424629, 11.163533, 13.722245], [7.234463, 8.166686, 17.369036], [-1.42208, 9.169905, 15.54845], [7.235617, 8.165674, 13.708715], [-3.152107, 8.166374, 17.370132], [-4.887278, 9.166041, 15.54093], [-3.146936, 8.16165, 13.71935], [2.042304, 11.172416, 17.371151], [0.307502, 0.168599, 15.539004], [2.036182, 11.174744, 13.722395], [5.506269, 11.169028, 17.370702], [10.703061, 0.170441, 15.542056], [5.503183, 11.170771, 13.708655], [0.307891, 8.166671, 17.372776], [5.507475, 9.173178, 15.541219], [0.309774, 8.16877, 13.726695], [3.777494, 8.167617, 17.369766], [2.041313, 9.170218, 15.546355], [3.776771, 8.173782, 13.717099]]}}, "run_times": ["r²SCAN+rVV10 relaxation of a free sheet in VASP, on 9×9 k-points (3 atoms): 416 s on 16 vCPUs (AMD EPYC).", "r²SCAN and HSE06 bands of a free sheet in VASP, on 12×12 k-points (3 atoms): 106 s on 16 vCPUs (Intel Xeon).", "r²SCAN bands of a free sheet with spin–orbit coupling in VASP, on 24×24 k-points (3 atoms): 241 s on 16 vCPUs (AMD EPYC).", "r²SCAN+rVV10 relaxation of a free sheet in VASP, on 5×5 k-points (12 atoms): 1,678 s on 16 vCPUs (AMD EPYC).", "r²SCAN and HSE06 bands of a free sheet in VASP, on 6×6 k-points (12 atoms): 240 s on 60 vCPUs (AMD EPYC).", "r²SCAN bands of a free sheet with spin–orbit coupling in VASP, on 6×6 k-points (12 atoms): 184 s on 60 vCPUs (Intel Xeon).", "r²SCAN+rVV10 search for the stack's spacing in VASP, on 2×2 k-points (87 atoms): 2,192 s on 60 vCPUs (Intel Xeon).", "r²SCAN+rVV10 relaxation of the stack in VASP, on 2×2 k-points (87 atoms): 2,400 s on 60 vCPUs (AMD EPYC).", "r²SCAN+rVV10 energy and dipole of the stack in VASP, on 2×2 k-points (87 atoms): 2,696 s on 60 vCPUs (AMD EPYC).", "r²SCAN+rVV10 energy and dipole of the stack's lower sheet in VASP, on 2×2 k-points (39 atoms): 887 s on 60 vCPUs (AMD EPYC).", "r²SCAN+rVV10 energy and dipole of the stack's upper sheet in VASP, on 2×2 k-points (48 atoms): 666 s on 60 vCPUs (Intel Xeon)."]}